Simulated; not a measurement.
{"formula": "GdYbAgS3", "space_group": "C2/m", "property": "Mössbauer parameters", "of": {"nucleus": "155Gd"}, "method": {"name": "r²SCAN", "program": "dft", "known_error": "In our tests its isomer shifts missed 17 measured ones by 0.02 mm/s on average, of a range of 0.7."}, "notes": ["The parameters are for atoms at rest. Velocities are for the γ ray of 86.5 keV. The coupling is eQVzz, for the ground level's tabulated quadrupole moment Q of +1270 mb (Stone, IAEA, INDC(NDS)-0833, 2021).", "The isomer shift is against a source in SmPd₃, from the density at the nucleus by a straight line that is fitted to the measured shifts of 17 sites. Thirteen of those sites are in closely related silicides, and none is in an oxide. In our tests on three metals, Vzz was 0.4 to 1.6 times the measured one.", "Spin–orbit coupling is left out, which can move the gradients at and beside Gd and Yb. In our tests it moved some heavy elements' by next to nothing, and Bi's in Bi₂Se₃ by over half.", "The gradients are those of the magnetic state, whose order, uneven filling of the orbitals or slight distortion can give a site a gradient or an asymmetry that the structure's symmetry forbids.", "The remaining notes are on the crystal's structure and ground state.", "r²SCAN binds trivalent Yb too weakly, by about 0.6 eV for each Yb atom beyond its usual error, and divalent YbCl₂ by 0.4, in our tests against measurement.", "r²SCAN can choose the wrong magnetic order in a metal."], "caution": "The crystal's structure or ground state is in some doubt; see the notes after the results.", "structure": {"cell": {"a": 17.256, "b": 3.851, "c": 8.134, "beta": 104.02}, "sites": [["Ag", "4i", 0.0261, 0, 0.7149], ["Gd", "4i", 0.3347, 0, 0.4078], ["Yb", "4i", 0.3677, 0, 0.9285], ["S", "2a", 0, 0, 0], ["S", "2d", 0, 0.5, 0.5], ["S", "4i", 0.1704, 0, 0.3452], ["S", "4i", 0.1822, 0, 0.8438]], "relaxed_in": "r²SCAN", "starting_structure": "a calculated one from the Open Quantum Materials Database"}, "values": {"sites": {"Gd": {"isomer_shift_mm_per_s": 0.54, "quadrupole_coupling_mm_per_s": -1.18, "Vzz_1e21_V_per_m2": -2.67, "asymmetry": 0.56, "Vzz_axis": "at 36° to its shortest bond (to S)"}}}, "ground_state": {"method": "r²SCAN", "program": "dft", "energy_above_hull_meV_per_atom": 96, "magnetic_order": "antiferromagnetic", "kind_of_order_is_decided_in_this_method": false}, "notes_on_the_results": {"notes": ["No hyperfine field is given, since in our tests at Eu and Gd its contact part was 3 to 8 times the whole measured field.", "The remaining notes are on the crystal's structure and ground state.", "The magnetic order is undecided, since the lowest states are too close to rank with confidence.", "r²SCAN puts ytterbium's filled 4f states too high, which often closes a gap. In that functional the crystal's electrons nearly fill whole bands, so the real one may well be a semiconductor.", "Spin–orbit coupling takes the ground state's density of states at the Fermi level from 0.41 to 0.18 per eV per atom."]}, "run_times": {"this_property": ["r²SCAN single point with electric field gradients, 2 runs (24 atoms, spin-polarised): 4.9 min (400 k-points) and 5.2 min (225 k-points) on 16 vCPUs (Intel Xeon)."]}}